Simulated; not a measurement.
{"formula": "C24H20Cl2O2", "space_group": "P-1", "property": "band gap", "method": {"name": "HSE06, without phonons or spin–orbit coupling, but for the values that name the coupling", "program": "dft", "known_error": ""}, "notes": ["HSE06's band edges were sought on its k-mesh, at points where the ground state's bands lie at or near their edges, and where its own levels pointed to a narrower gap. So a place that symmetry doesn't fix is usually taken from those bands, and is only rough.", "Coordinates of k are in the reciprocal axes of the conventional cell."], "structure": {"cell": {"a": 5.885, "b": 7.557, "c": 10.866, "alpha": 82.62, "beta": 75.42, "gamma": 82.93}, "sites": [["C", "2i", 0.0515, 0.3282, 0.3353], ["C", "2i", 0.0151, 0.7662, 0.4408], ["C", "2i", 0.1215, 0.3175, 0.4487], ["C", "2i", 0.1022, 0.3238, 0.0239], ["C", "2i", 0.1145, 0.6132, 0.9001], ["C", "2i", 0.1541, 0.744, 0.6679], ["C", "2i", 0.2086, 0.1354, 0.0481], ["C", "2i", 0.2196, 0.4394, 0.9228], ["C", "2i", 0.2364, 0.7323, 0.7873], ["C", "2i", 0.2205, 0.84, 0.4411], ["C", "2i", 0.2876, 0.8283, 0.5553], ["C", "2i", 0.4574, 0.3763, 0.8438], ["H", "2i", 0.1011, 0.062, 0.1307], ["H", "2i", 0.1575, 0.3924, 0.2488], ["H", "2i", 0.2267, 0.0598, 0.966], ["H", "2i", 0.2791, 0.3746, 0.4527], ["H", "2i", 0.3225, 0.9074, 0.3543], ["H", "2i", 0.384, 0.134, 0.0649], ["H", "2i", 0.4452, 0.8845, 0.5602], ["H", "2i", 0.4042, 0.612, 0.1073], ["H", "2i", 0.4674, 0.2355, 0.8285], ["H", "2i", 0.5009, 0.4531, 0.7502], ["O", "2i", 0.4025, 0.8117, 0.792], ["Cl", "2i", 0.0742, 0.2233, 0.7002]], "relaxed_in": "r²SCAN+rVV10", "starting_structure": "a measured one from the Crystallography Open Database"}, "values": {"band_gap_eV": 3.42, "gap_type": "indirect", "valence_top_at": "near k = (0.01, 0.1, 0.18)", "conduction_bottom_at": "zone-boundary point k = (0.5, 0, 0)", "least_direct_gap_eV": 3.64, "least_direct_gap_at": "Γ", "band_gap_with_spin_orbit_eV": 3.42}, "ground_state": {"method": "r²SCAN+rVV10", "program": "dft", "energy_above_hull_meV_per_atom": 184, "band_gap_eV": 2.61, "magnetic_order": "none"}, "notes_on_the_results": {"notes": ["Spin–orbit coupling doesn't change the gap in r²SCAN on this structure, and so is taken not to change HSE06's.", "The remaining notes are on the crystal's structure and ground state.", "Its volume ends 9% smaller and its cell's b ends 7% shorter than in the measured structure from which it began. The calculation leaves out thermal and zero-point expansion."]}, "run_times": {"this_property": ["HSE06 single point with band energies (48 atoms, 24 k-points, bands at 6 k-points): 40 s on 32 vCPUs (AMD EPYC).", "r²SCAN single point, 2 runs (48 atoms): 6 s (24 k-points) and 19 s (105 k-points) on 16 vCPUs (AMD EPYC).", "r²SCAN single point with band energies, 3 runs (48 atoms, 24 k-points): from 7 s (bands at 15 k-points) to 19 s (bands at 68 k-points) on 16 vCPUs (AMD EPYC), summing to 38 s.", "r²SCAN+SOC single point with band energies (48 atoms, 24 k-points, with a search for the band edges over many further k-points): 15 s on 16 vCPUs (AMD EPYC).", "Together these used 42 vCPU-minutes.", "Of these, the runs added for a study of the band edges with spin–orbit coupling (methods run: r²SCAN, r²SCAN+SOC) used 21 vCPU-minutes.", "A calculation may also rest on runs that weren't added for it."]}}